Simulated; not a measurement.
{"formula": "NiPd2Al3", "space_group": "P4/mmm", "property": "plasma frequency and Fermi velocity", "method": {"name": "r²SCAN", "program": "The DFT code and BoltzTraP2 26.3.1", "known_error": "In our tests on 28 metals, its plasma frequencies missed the measured ones by 13% in the median and were mostly too high, most of all in the magnets Fe and FeSn, at 1.7 and 2.6 times the measured."}, "notes": ["BoltzTraP2 interpolated the bands from 4140 irreducible k-points. The sums over the Fermi surface are at 300 K, without spin–orbit coupling. The plasma frequency is Drude's, unscreened. All electrons are taken to have one mean free path λ, which isn't calculated. Correlations that make electrons heavier are left out."], "values": {"plasma_frequency_eV": 7.25, "rms_fermi_velocity_1e5_m_per_s": 9.03, "resistivity_times_mean_free_path_1e-16_ohm_m2": 8.68, "lowest_plasma_frequency_eV": 6.77, "highest_plasma_frequency_eV": 7.47, "resistivity_times_mean_free_path_along_best_axis_1e-16_ohm_m2": 8.08, "resistivity_times_mean_free_path_along_worst_axis_1e-16_ohm_m2": 10.2}, "structure": {"cell": {"a": 2.972, "c": 9.102}, "sites": [["Ni", "1a", 0, 0, 0], ["Pd", "2g", 0, 0, 0.3259], ["Al", "1d", 0.5, 0.5, 0.5], ["Al", "2h", 0.5, 0.5, 0.151]], "relaxed_in": "r²SCAN", "starting_structure": "a calculated one from the Alexandria database"}, "ground_state": {"method": "r²SCAN", "program": "dft", "energy_above_hull_meV_per_atom": 34, "magnetic_order": "none"}, "notes_on_the_results": {"notes": ["The plasma frequency is 7.47 eV in the ab plane and 6.77 along c, with a root mean square of 7.25. On their own k-mesh, these sums have 0.33 states per eV and atom at the Fermi level.", "The resistivity times λ is 8.08 × 10⁻¹⁶ Ω m² in the ab plane and 10.2 along c, with a harmonic mean of 8.68."]}, "run_times": {"this_property": ["r²SCAN single point with band energies, 6 runs (6 atoms, 588 k-points): from 10 s (bands at 105 k-points) to 17 s (bands at 320 k-points) on 4 vCPUs (AMD EPYC), summing to 74 s.", "r²SCAN single point with band energies, 5 runs (6 atoms, 588 k-points): from 7 s (bands at 576 k-points) to 12 s (bands at 1,496 k-points) on 16 vCPUs (AMD EPYC), summing to 48 s.", "BoltzTraP2, band interpolation and Boltzmann transport, 4 runs (6 atoms, 4 bands): from 15 s (105 irreducible k-points) to 33 s (1,496 irreducible k-points) on 4 vCPUs (AMD EPYC), summing to 81 s.", "BoltzTraP2, band interpolation and Boltzmann transport (6 atoms, 4 bands, 4,140 irreducible k-points): 96 s on 32 vCPUs (AMD EPYC).", "Together these used 74 vCPU-minutes."]}}